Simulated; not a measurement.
{"material": "amorphous Ti₇₄Hf₁₉Ba₇ oxide", "nominal_atomic_percent": {"Ba": 2.39, "Hf": 6.48, "O": 65.87, "Ti": 25.26}, "how_its_cells_were_made": "The learned potential PET-MAD-S 1.6 cooled 6 melts of about 99 atoms (starting temperature 2900 to 3700 K) at 63 to 81 K/ps, with its pressure corrected to DFT's, to 45% of their starting temperature, and then to 300 K in a few ps. VASP, in r²SCAN+rVV10 without spin, then relaxed each glass's atoms and volume at 0 K. Springs kept the hot anions from pairing. So fast a quench leaves more disorder than a real glass has, and the composition may really crystallise or unmix.", "cell": "Number 3 of 6. One cell's values scatter about the glass's.", "atoms_in_the_cell": {"Ba": 2, "Hf": 6, "O": 64, "Ti": 25}, "structure": {"method": "A learned potential's quench, last relaxed in r²SCAN+rVV10 by our DFT code.", "cubic_cell_side_angstrom": 10.427, "positions_angstrom": {"Ba": [[9.42, 5.13, 7.48], [6.81, 0.59, 4.47]], "Hf": [[0.18, 2.57, 5.21], [0.23, 9.69, 5.8], [1.63, 5.58, 0.06], [0.07, 8.4, 2.32], [5.33, 10.02, 1.15], [9.97, 5.09, 2.76]], "O": [[2.91, 5.77, 8.83], [8.52, 10.07, 6.38], [0.4, 4.76, 4.7], [6.4, 8.49, 7.49], [8.06, 4.59, 1.97], [9.36, 2.39, 8.81], [4.6, 8.12, 1.75], [4.02, 3.01, 2.12], [10.19, 0.78, 4.33], [5.18, 9.79, 9.54], [6.2, 3.61, 5.07], [7.28, 9.87, 1.44], [8.36, 7.27, 8.93], [10.1, 5.73, 0.7], [0.98, 2.04, 0.88], [8.24, 5.44, 4.36], [9.45, 8.46, 0.42], [8.01, 4.82, 9.81], [3.0, 4.62, 4.37], [3.87, 7.71, 7.41], [1.92, 5.5, 6.72], [8.57, 7.32, 6.22], [8.85, 2.87, 6.15], [3.6, 0.83, 0.34], [1.4, 7.75, 5.96], [0.02, 0.13, 9.81], [5.52, 6.53, 5.73], [8.76, 1.8, 1.02], [1.37, 4.43, 1.89], [3.38, 3.57, 9.77], [6.47, 4.99, 7.44], [5.65, 5.81, 3.0], [3.36, 6.02, 1.2], [10.23, 8.93, 7.76], [6.08, 1.53, 0.34], [2.14, 1.39, 8.57], [1.06, 6.71, 3.18], [5.74, 4.27, 0.69], [6.87, 8.27, 3.99], [1.02, 3.98, 9.13], [9.97, 10.31, 1.96], [1.76, 2.95, 6.48], [0.07, 1.08, 6.82], [7.83, 0.14, 9.03], [2.13, 9.25, 3.03], [4.63, 0.33, 2.81], [4.08, 3.38, 7.09], [9.0, 7.02, 2.54], [6.76, 1.56, 7.03], [6.74, 2.69, 2.79], [5.95, 2.89, 8.86], [4.39, 0.77, 7.76], [6.89, 7.04, 0.93], [2.23, 8.99, 8.92], [4.51, 9.12, 4.84], [1.5, 7.81, 0.88], [0.73, 6.86, 8.96], [4.14, 1.46, 5.1], [9.68, 3.04, 3.26], [9.77, 8.64, 4.26], [2.15, 0.1, 5.72], [3.36, 7.01, 3.95], [5.39, 6.29, 9.45], [1.69, 2.09, 3.56]], "Ti": [[8.51, 6.66, 0.22], [5.87, 3.31, 6.81], [3.34, 0.03, 9.14], [8.24, 8.55, 7.5], [6.84, 4.5, 3.59], [2.59, 3.59, 2.98], [8.7, 10.42, 0.47], [2.83, 7.61, 2.27], [5.17, 7.43, 4.3], [2.55, 4.14, 8.0], [7.39, 3.03, 1.21], [3.08, 1.57, 6.53], [3.41, 10.33, 4.14], [5.46, 7.0, 7.58], [8.35, 7.38, 4.34], [8.79, 1.43, 7.36], [6.14, 0.91, 8.79], [6.33, 4.68, 9.3], [0.44, 8.74, 9.46], [0.08, 1.6, 2.47], [2.12, 7.21, 7.64], [4.41, 2.66, 0.42], [5.27, 6.25, 1.1], [1.85, 6.0, 4.86], [0.62, 1.98, 9.54]]}}, "density": {"method": "The volume that VASP's r²SCAN+rVV10 gave after the learned potential's quench.", "known_error": "It was 4% from the measured density (root mean square) in 45 oxide glasses and dense films.", "g_per_cm3": 5.22}, "thermal_conductivity": {"method": "Calculated by the harmonic theory of Allen and Feldman, in r²SCAN+rVV10 without spin, by our plane-wave PAW DFT code. That relaxed the cell's atoms again at its volume, to 0.003 eV/Å, and found its force constants by perturbation theory, at 500 eV and Γ. They were interpolated to 4×4×4 wavevectors, with the long-ranged forces of the Born charges. A mode's diffusivity sums its couplings to the others by the heat flux, and we gave that sum's delta function a Gaussian's standard deviation of 1.2 meV, which is four spacings of the lower half of the modes. The modes have Bose–Einstein statistics, and the structure is frozen at every temperature. Anharmonicity, the long free paths of sound waves, any electrons' heat and a film's interfaces are left out.", "known_error": "It usually reads low, and it failed its check on films. For about 55 bulk oxide glasses at room temperature, it gave a median 0.8 of the measured value, and 0.65 to 1.1 for eight in ten. About a quarter of those were measured as diffusivities, which we multiplied by our own heat capacities. For 19 oxide and nitride films the median was 0.8 too, but that range was 0.5 to 1.6, and it predicted the changes between one laboratory's films no better than assuming none. In–Zn and In–Ga–Zn oxides read 0.45 to 0.75, and no oxide of Hf or Zr could be checked. Other temperatures are nearly unchecked, and the cold values can be much lower still, as Si₃N₄'s was at 100 K.", "at_300_k_w_per_m_k": 0.994, "along_x_y_and_z_at_300_k_w_per_m_k": [0.993, 0.922, 1.07], "by_temperature_w_per_m_k": {"100 K": 0.437, "150 K": 0.641, "200 K": 0.796, "250 K": 0.911, "300 K": 0.994, "400 K": 1.1, "500 K": 1.16, "600 K": 1.2}}, "dielectric_response": {"method": "Perturbation theory in r²SCAN+rVV10 by our DFT code, on a shifted 2×2×2 mesh, with the ions' part from the harmonic modes at Γ. One soft mode can dominate that part in a cell.", "known_error": "These weren't themselves checked against measurements. In 356 oxide cells both constants were a median 2% above those of a method in VASP, whose static constant erred by about 25% against measured oxides. That one was 1.6 to 1.8 times too high for five of nine films with much La or Zr, and only 0.4 to 0.6 of the four highest measured constants, those of Nb₂O₅, SrTa₂O₆, LaLuO₃ and a bismuth borate.", "electronic_dielectric_constant": 5.2, "static_dielectric_constant": 27.5, "mean_born_charges_e": {"Ba": 2.94, "Hf": 5.34, "O": -2.58, "Ti": 5.08}}, "run_times": ["r²SCAN+rVV10 relaxation, perturbation theory with a field and Allen–Feldman sums in our DFT code (97 atoms): 606 s on 16 vCPUs (AMD EPYC)."]}